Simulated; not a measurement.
{"property": "migration barrier of a dopant or an impurity", "host": "BN", "host_structure": "hexagonal", "guest": "P", "defect": "interstitial P", "charge": 1, "unpaired_electrons": 2, "choice_of_charge": "A rough first look in r²SCAN tried the charges +5, +3, +1 and −1, and set aside +5, for which it had no lowest form that held its carriers. This one was taken as the lowest of the rest over part of the gap. It needn't be the stable one at a given Fermi level.", "definition": "The highest point of the lowest path that was found on which the guest can travel without end in at least one direction, counted from the defect's lowest form (a form is a relaxed local minimum), at a fixed charge and spin. As for diffusion in equilibrium, the path needn't pass through that form, though a guest that starts there has to get out of it first. The guest may take a host atom's site while that atom stays beside it (within 3.3 Å for the lowest form, unless the path has a lower one, and about 4.7 Å on the way, or 0.3 Å more in the larger cell). It leaves out the energy to form the defect, and any trapping at others.", "method": "Plane-wave PAW DFT in our DFT code, on the host's measured lattice (Wyckoff, Crystal Structures, volume 1, 1963), with the supercell fixed and all atoms free, but for one far atom in each layer, whose two coordinates along the layer were fixed to keep the layers in register. Forms were relaxed from many starts and joined by climbing-image elastic bands, in r²SCAN at 420 eV, in 128 sites with one mean-value k-point. The search then went on from its low forms and hops in 432 sites with the Γ point. In all it took 119 relaxations and 111 bands in r²SCAN. r²SCAN's barrier is from single points on the deciding structures, at 520 eV with one mean-value k-point. HSE06's adds to each of those the change from r²SCAN to HSE06 in the 128-site cell, where both relaxed the forms and the bands. HSE06 had no search of its own. The number of unpaired electrons was held, and a path on which it changes could be lower. A charged cell has a uniform background, and no correction, which would nearly cancel in a barrier. There is no zero-point, thermal, spin–orbit or added dispersion term.", "known_errors": "Against measured barriers of interstitials, r²SCAN missed 13 in covalent semiconductors, mostly silicon, by 0.11 eV on average (at worst 0.75 too low); 5 of H, Li and He in TiO₂, SnO₂ and In₂O₃ by 0.42 eV on average (at worst 1.15 too low); and 10 loosely measured ones, most in nitrides, by 0.43 eV on average (at worst 1.15 too low). HSE06 did about as well. None was of a halogen or in HfO₂, ZrO₂ or Al₂O₃, and a measured barrier can include trapping or be along a harder direction. The search can miss a lower form or path. A second one, with other random starts and twice the effort, moved 3 of 97 barriers by over 0.1 eV. VASP, on the same structures, came within 0.02 eV of 18 r²SCAN barriers of closed-shell defects in hosts with a gap, on average, and 0.11 at worst.", "migration_barrier_eV": {"r2SCAN": 0.11, "HSE06": 0.1}, "r2SCAN_barrier_is_for_travel": "within the (0 0 1) plane", "directions": {"about": "These are r²SCAN's as relaxed, and those by extent count from form A. Directions and planes are in the conventional cell, and stand for their equivalents, which together may span more dimensions than one path does. All but the lowest had a lighter search, and so are upper bounds.", "r2SCAN_barriers_by_extent_of_travel_eV": {"within the (0 0 1) plane": 0.11}}, "path": {"about": "Structures and energies here are r²SCAN's as relaxed, before the final single points, and energies count from form A. A letter stands for all of a form's copies by symmetry, and a hop may be taken either way. Up to five of the lowest forms are listed, with those on the path. Other atoms than those named may lie well off their sites.", "forms": {"A": {"r2SCAN_energy_eV": 0.0, "is": "P between the sites. Nearest to the guest are 1 N at 1.89 Å."}, "B": {"r2SCAN_energy_eV": 3.66, "is": "P between the sites, with a displaced N atom 1.6 Å from it. Nearest to the guest are 1 N at 1.59 Å and 2 B at 1.90 Å."}}, "hops": [{"hop": 1, "between": ["A", "A"], "largest_moves": "P by 1.5 Å", "r2SCAN_energies_along_it_eV": [0.0, 0.03, 0.11, 0.03, 0.0], "is_the_highest": true}], "a_sequence_of_hops_that_repeats": [1], "at_the_highest_saddle": "Nearest to the guest are 2 N at 2.20 Å and 2 B at 2.33 Å."}, "other_spins_with_energies_over_this_lowest_form": [{"unpaired_electrons": 0, "is_a_closed_shell": true, "lowest_form_eV": {"r2SCAN_in_the_smaller_cell": 0.56}, "top_of_its_path_eV": {"r2SCAN_in_the_smaller_cell": 0.74}}], "r2SCAN_as_relaxed_by_sites_in_the_supercell_eV": {"128": 0.1, "432": 0.11, "128, for the larger cell's form and saddle": 0.1}, "structures": {"about": "The cells are the host's measured ones. The atoms are those within 4.5 Å of the guest, in Å from it, as r²SCAN relaxed them. The saddle needn't lie beside the lowest form.", "space_group": "P6_3/mmc (194)", "conventional_cell_ang": [[2.504, 0.0, 0.0], [-1.252, 2.169, 0.0], [0.0, 0.0, 6.661]], "supercell_ang": [[15.024, 0.0, 0.0], [-7.512, 13.011, 0.0], [0.0, 0.0, 19.983]], "lowest_form": ["P 0.00 0.00 0.00", "N 0.00 -0.01 1.89", "B 0.00 1.50 1.88", "B 1.30 -0.76 1.88", "B -1.31 -0.76 1.87", "B 0.00 -0.01 -2.47", "N 0.00 1.44 -2.37", "N 1.25 -0.73 -2.37", "N -1.26 -0.73 -2.37", "N 1.26 2.17 1.79", "N -1.26 2.17 1.79", "N 2.52 -0.01 1.79", "N 1.26 -2.19 1.79", "N -2.52 -0.01 1.79", "N -1.26 -2.19 1.79", "B 1.25 2.17 -2.20", "B 2.51 -0.01 -2.20", "B -1.26 2.17 -2.20", "B -2.52 -0.01 -2.20", "B 1.25 -2.18 -2.20", "B -1.26 -2.18 -2.20", "B 2.51 1.45 1.74", "B -2.52 1.45 1.74", "B 0.00 -2.91 1.74", "N 2.50 1.44 -2.14", "N -2.51 1.44 -2.14", "N 0.00 -2.90 -2.14", "B 1.25 3.62 1.64", "B -1.26 3.62 1.64", "B 3.77 -0.73 1.64", "B 2.51 -2.91 1.64", "B -3.78 -0.73 1.64", "B -2.52 -2.91 1.64", "N 1.25 3.60 -2.04", "N -1.26 3.60 -2.05", "N 3.75 -0.73 -2.04", "N 2.50 -2.90 -2.04", "N -3.76 -0.73 -2.04", "N -2.50 -2.90 -2.04"], "highest_saddle": ["P 0.00 0.00 0.00", "N 0.60 -0.35 -2.08", "N -0.60 0.35 2.08", "B -0.68 0.39 -2.19", "B 0.68 -0.39 2.19", "B 1.89 0.39 -1.99", "B 0.61 -1.83 -1.99", "B -1.89 -0.39 1.99", "B -0.61 1.83 1.99", "N -0.65 1.83 -2.13", "N 0.65 -1.83 2.13", "N 1.91 0.36 2.13", "N -1.91 -0.36 -2.13", "N 1.87 1.82 -1.95", "N -0.64 -2.53 -1.95", "N -1.87 -1.82 1.95", "N 0.64 2.53 1.95", "B 0.61 2.55 -1.99", "B -0.61 -2.55 1.99", "B -1.90 -1.81 -1.99", "B 1.90 1.81 1.99", "N 3.11 -0.35 -1.85", "N 1.86 -2.52 -1.85", "N -3.11 0.35 1.85", "N -1.86 2.52 1.85", "B 3.16 -0.37 1.96", "B 1.90 -2.55 1.96", "B -1.90 2.55 -1.96", "B -3.16 0.37 -1.96", "B 3.12 -1.80 -1.81", "B -3.12 1.80 1.81", "N 3.14 -1.82 1.90", "N -3.14 1.81 -1.89", "B 3.12 2.54 -1.81", "B -0.64 -3.98 -1.81", "B 0.64 3.98 1.81", "B -3.12 -2.54 1.81", "N 3.14 2.52 1.83", "N 0.61 3.98 -1.83", "N -0.61 -3.98 1.83", "N -3.14 -2.52 -1.83"]}, "warnings_in_any_run_including_those_set_aside": {"cutoff_below_recommended": "The cutoff of 420 eV is below the recommended 500 eV.", "changed_spin": "The magnetic moment of an atom or the cell changed by 0.2 Bohr magnetons between two SCF runs.", "lost_moment": "An atom or the cell lost its initial magnetic moment.", "neb_end_point": "The last end point has a residual force of 0.179 eV/Å, so the barrier from this end point is underestimated.", "neb_electronic_states": "The barrier may be based on energies from two different electronic states."}, "run_times": ["a first look at one charge, with several r²SCAN relaxations side by side, in our DFT code (129 atoms): 292 s on 16 vCPUs (AMD EPYC).", "a stretch of the search, which is many r²SCAN relaxations and elastic bands, in our DFT code, 7 runs (129 atoms): 2,444 to 7,051 s each on 16 vCPUs (AMD EPYC, Intel Xeon).", "r²SCAN single point, in our DFT code, 6 runs (129 atoms): 15 to 34 s each on 16 vCPUs (AMD EPYC, Intel Xeon).", "a stretch of the search, which is many r²SCAN relaxations and elastic bands, in our DFT code (433 atoms): 1,948 s on 32 vCPUs (AMD EPYC).", "r²SCAN single point, at the higher cutoff and on the finer mesh, in our DFT code, 2 runs (433 atoms): 151 to 193 s each on 16 vCPUs (AMD EPYC).", "relaxations in r²SCAN and then in HSE06, in our DFT code (129 atoms): 180 s on 16 vCPUs (AMD EPYC).", "elastic bands in r²SCAN and then in HSE06, with their ends' relaxations, in our DFT code (129 atoms): 519 s on 16 vCPUs (AMD EPYC).", "HSE06 single point, in our DFT code (129 atoms): 106 s on 16 vCPUs (AMD EPYC)."]}